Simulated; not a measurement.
{"formula": "MgCrO3", "space_group": "P-1", "property": "relaxed structure and formation energy", "method": {"name": "r²SCAN+U (U = 1 eV on Cr)", "program": "dft", "known_error": "On oxides and halides with a U in our tests, it missed measured formation enthalpies by 0.03 eV per atom and volumes by 1% on average. Its competing phases and elements may have used any of our builds. Put on one zero, their energies agreed within 0.13 meV per atom in nine of ten, but about one magnetic run in fifty ended in another state."}, "notes": ["A learned potential took the relaxation's first steps, and DFT finished it. No distortion of lower symmetry was looked for, except any that an order of spins or orbitals brings, so the crystal may be unstable against one.", "The hull is built from a list of measured and predicted phases of these elements, in the same method. Most of those were relaxed by a learned potential and then loosely by DFT, which in a few left the potential's cell as it was.", "The energies of the metals with a U, and of O₂, F₂ and Cl₂, each have a shift that is fitted to measured formation enthalpies.", "A label such as O1 counts that element's sites, in the structure's order.", "The formation energy is relative to hcp Mg, Cr's fitted energy and O₂'s fitted energy.", "r²SCAN+U can choose the wrong magnetic order, or give one to a crystal that really has none.", "With a U, an order of the d orbitals can distort a crystal far more than it really does."], "caution": "Some of these results are doubtful; see the notes after them.", "structure": {"cell": {"a": 4.911, "b": 4.977, "c": 5.337, "alpha": 92.37, "beta": 115.64, "gamma": 118.55}, "sites": [["Mg", "2i", 0.2089, 0.3492, 0.0739], ["Cr", "2i", 0.1962, 0.836, 0.5403], ["O", "2i", 0.0171, 0.9573, 0.7344], ["O", "2i", 0.2886, 0.5684, 0.7279], ["O", "2i", 0.3152, 0.7783, 0.2581]], "relaxed_in": "r²SCAN+U (U = 1 eV on Cr)", "before_relaxation": {"source": "a calculated one from the Alexandria database", "space_group": "R-3", "cell": {"a": 5.035, "c": 13.918}, "sites": [["Mg", "6c", 0, 0, 0.1418], ["Cr", "6c", 0, 0, 0.3468], ["O", "18f", 0.0175, 0.3713, 0.9215]]}}, "values": {"formation_energy_eV_per_atom": -2.443, "energy_above_hull_meV_per_atom": 68, "band_gap_eV": 0.69, "gap_is_direct": false, "least_direct_gap_eV": 0.71, "density_g_per_cm3": 4.21, "volume_Å3_per_atom": 9.81, "magnetic_order": "ferromagnetic", "kind_of_order_is_decided_in_this_method": false, "net_moment_μB_per_formula_unit": 2.0, "dimensions_of_bonding": 3, "is_polar": false, "nearest_neighbours_Å": {"Cr–O": 1.81, "Mg–O": 2.02}, "neighbours": {"Mg": "6 O at 2.02 to 2.27 Å [MgO₆ octahedron, uneven bonds, angles 74 to 106°]", "Cr": "6 O at 1.81 to 2.03 Å [CrO₆ octahedron, uneven bonds, angles 80 to 101°]", "O1": "2 Cr at 1.86 and 2.03 Å and 2 Mg at 2.02 and 2.11 Å", "O2": "2 Cr at 1.81 and 2.00 Å and 2 Mg at 2.03 and 2.27 Å", "O3": "2 Cr at 1.89 and 1.95 Å and 2 Mg at 2.03 and 2.14 Å"}, "shortest_distances_of_other_pairs_Å": {"Mg–Cr": 2.81, "Cr–Cr": 2.84, "Mg–Mg": 2.91}, "lowest_mixture_of_other_formulas": [{"formula": "MgCr2O4", "space_group": "Fd-3m", "share_of_atoms": 0.467, "formation_energy_eV_per_atom": -2.621, "structure_is_from": "the Materials Project"}, {"formula": "MgCrO4", "space_group": "Cmcm", "share_of_atoms": 0.4, "formation_energy_eV_per_atom": -2.205, "structure_is_from": "the Materials Project"}, {"formula": "MgO", "space_group": "Fm-3m", "share_of_atoms": 0.133, "formation_energy_eV_per_atom": -3.047, "structure_is_from": "the Materials Project"}], "energy_above_that_mixture_meV_per_atom": 68}, "notes_on_the_results": {"notes": ["The crystal's relaxation began in space group R-3 with 10 atoms in the primitive cell, and didn't keep that symmetry.", "Through its 6 O, Mg shares a face with 1 Cr, edges with 3 Mg, and corners with 9 Cr. Through its 6 O, Cr shares a face with 1 Mg, edges with 3 Cr, and corners with 9 Mg.", "Learned potentials relaxed some other structures of this formula and put them higher, and DFT didn't calculate them, so one may still be lower.", "The magnetic order is undecided, since the lowest states are too close to rank with confidence.", "Occupations of the d shells' natural orbitals, out of 1 for each spin, with U = 1 eV on Cr: Cr, majority 0.98, 0.97, 0.43, 0.37, 0.35 and minority 0.33, 0.30, 0.20, 0.14, 0.13.", "The electrons with a U may settle in several states, and this is the lowest that a search found in this cell. The orbitals with a U have less symmetry than the starting structure, and the atoms were free to follow.", "The band gap is indirect, from a point near k = (0.42, −0.45, 0.23) to the zone-boundary point k = (0.5, −0.5, 0). At their nearest, the two edges' k-points lie 0.29 Å⁻¹ apart. Both edges of the gap belong to the majority spin. The least direct gap within one spin lies at the zone-boundary point k = (0.5, −0.5, 0). Here k is in the reciprocal axes of the conventional cell.", "In our tests on oxides of tetravalent or pentavalent Cr, so narrow a gap in r²SCAN with a U was typically a quarter of HSE06's. So it may be several times too narrow, though the only one that we could set against measurement was too wide."]}, "run_times": {"relaxation_and_ground_state": ["The learned potential PET-OMat, first guess at the structure, which DFT may not use (10 atoms): 14 s on 4 vCPUs (AMD EPYC).", "r²SCAN+U single point, 9 runs (10 atoms): from 9 s to 41 s (both of those: 98 k-points, spin-polarised) on 4 vCPUs (AMD EPYC), summing to 2.8 min.", "r²SCAN+U single point, 26 runs (spin-polarised): from 7 s (20 atoms, 105 k-points, light settings) to 32 s (20 atoms, 224 k-points) on 16 vCPUs (AMD EPYC), summing to 5.3 min.", "r²SCAN+U search for the lowest filling of the orbitals, 3 runs (10 atoms, 3×3×3 k-mesh, spin-polarised, light settings): 7 s to 1.7 min each on 4 vCPUs (AMD EPYC), summing to 3.2 min.", "r²SCAN+U relaxation, 3 runs (spin-polarised): from 21 s (10 atoms, 6×6×6 k-mesh, 9 steps) to 26 s (20 atoms, 60 k-points, 9 steps) on 16 vCPUs (AMD EPYC), summing to 70 s.", "r²SCAN+U single point with band energies, 3 runs (10 atoms, 448 k-points, spin-polarised): from 16 s (bands at 38 k-points) to 28 s (bands at 655 k-points) on 16 vCPUs (AMD EPYC), summing to 61 s.", "Together these used 2.4 vCPU-hours."]}}